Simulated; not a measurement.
{"formula": "C14H12Ag2N2O4", "space_group": "C2/c", "property": "spin–orbit splittings at the band edges", "method": {"name": "r²SCAN with spin–orbit coupling", "program": "dft", "known_error": "In our tests on 11 semiconductors with no atom heavier than tellurium, r²SCAN's split-off energies were typically 5% under the measured ones (in Carrier and Wei, arXiv:cond-mat/0403409), while its gaps are usually too narrow, and its spin splittings have had only one test against measurement (Sakano et al., arXiv:1205.3005)."}, "notes": ["The bands, and so the gap, were made self-consistent with spin–orbit coupling, with no atom moved.", "The crystal has an inversion, which with time reversal keeps every level twofold, so no band's spins are split.", "Coordinates of k are in the reciprocal axes of the conventional cell.", "The remaining notes are on the crystal's structure and ground state.", "r²SCAN+rVV10 puts Cu's and Ag's filled d levels too high, so such a compound's gap is typically 0.6 to 1.1 eV too narrow, and can close."], "values": {"r²SCAN_gap_without_the_coupling_eV": 2.12, "r²SCAN_gap_with_the_coupling_eV": 2.11, "valence_top_at": "zone-boundary point k = (0.5, 0.5, −0.5)", "conduction_bottom_at": "zone-boundary point k = (0.5, 0.5, −0.5)", "valence_spin_splitting_meV": 0, "valence_spin_splitting_coefficient_α_eV_Å": 0, "conduction_spin_splitting_meV": 0, "conduction_spin_splitting_coefficient_α_eV_Å": 0}, "structure": {"cell": {"a": 8.989, "b": 21.737, "c": 7.011, "beta": 105.81}, "sites": [["Ag", "8f", 0.1764, 0.2266, 0.3059], ["C", "8f", 0.0291, 0.1621, 0.8544], ["C", "8f", 0.0295, 0.2676, 0.8519], ["C", "8f", 0.06, 0.103, 0.9645], ["C", "8f", 0.0731, 0.4629, 0.8166], ["C", "8f", 0.0739, 0.4259, 0.3169], ["C", "8f", 0.1455, 0.4818, 0.3832], ["C", "8f", 0.1579, 0.367, 0.3852], ["O", "8f", 0.1594, 0.3275, 0.2538], ["O", "8f", 0.2235, 0.3619, 0.5681], ["N", "8f", 0.0581, 0.2148, 0.9549], ["H", "8f", 0.0463, 0.0762, 0.5586], ["H", "8f", 0.0543, 0.3098, 0.9363], ["H", "8f", 0.109, 0.1108, 0.1228], ["H", "8f", 0.1294, 0.4196, 0.867], ["H", "8f", 0.1406, 0.0753, 0.9084], ["H", "8f", 0.2583, 0.481, 0.49]], "relaxed_in": "r²SCAN+rVV10", "starting_structure": "a measured one from the Crystallography Open Database"}, "ground_state": {"method": "r²SCAN+rVV10", "program": "dft", "energy_above_hull_meV_per_atom": 231, "magnetic_order": "none"}, "notes_on_the_results": {"notes": ["Without the coupling, neither edge is a threefold level that lies clear of the other bands, so no split-off energy is given.", "The remaining notes are on the crystal's structure and ground state.", "Its volume ends 5% smaller than in the measured structure from which it began. The calculation leaves out thermal and zero-point expansion."]}, "run_times": {"this_property": ["r²SCAN single point, 2 runs (68 atoms): 10 s (20 k-points) and 22 s (60 k-points) on 16 vCPUs (AMD EPYC).", "r²SCAN single point with band energies, 3 runs (68 atoms, 20 k-points): from 14 s (bands at 15 k-points) to 30 s (bands at 59 k-points) on 16 vCPUs (AMD EPYC), summing to 66 s.", "r²SCAN+SOC single point with band energies (68 atoms, 20 k-points, with a search for the band edges over many further k-points): 44 s on 16 vCPUs (AMD EPYC).", "Together these used 38 vCPU-minutes."]}}